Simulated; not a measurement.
{"formula": "SrCuSF", "space_group": "P4/nmm", "property": "point defect", "of": {"defect": "La on Sr's site"}, "method": {"name": "r²SCAN supercell at one k-point, searched from several starting structures in PBEsol, corrected for its size, and set against HSE06's band edges", "program": "VASP 6.6.1, with our DFT code for the band edges and the permittivity, and pydefect 0.10.1 for the correction", "known_error": "Twenty donors' levels were 0.15 eV from measured ones on average, but the seven deeper than 0.1 eV were 0.4 off and the worst 1.4; formation energies were 0.5 eV off for Schottky and Frenkel pairs, nearly all in halides, and a like calculation of neutral oxygen vacancies was 0.8 eV off."}, "notes": ["Charges from +1 to −1 were calculated, in a supercell of 64 atoms whose images lie 11.1 Å apart. There, at one mean-value k-point, away from Γ, VASP relaxed nine defect structures with PBEsol, and then, with r²SCAN, the best at each charge that the defect held. A relaxation stops, often at its first step in the second functional, once it is predicted to gain under 4 meV more in the first or 8 meV in the second, and that gain is counted. One that runs out of steps may have up to 50 meV left. The size correction (after Kumagai and Oba) uses a static permittivity of 10.9 to 13.3 by axis.", "The remaining notes are on the crystal's structure and ground state.", "r²SCAN puts Cu's and Ag's filled d levels too high, so such a compound's gap is typically 0.6 to 1.1 eV too narrow, and can close."], "caution": "Some of these results are doubtful; see the notes after them.", "values": {"host_band_gap_eV": 2.87, "stable_charges": [1, 0], "further_charges_may_be_stable": true, "transition_levels": [{"charges": "+1/0", "above_valence_band_eV": null, "below_conduction_band_eV": null}], "formation_energy_with_fermi_level_at_valence_band_top_eV": {"+1": -0.5, "0": null}, "formation_energy_with_fermi_level_in_mid_gap_eV": 0.94, "growth_for_these_energies": {"favours_the_defect": "most", "chemical_potentials_from_elements_at_0_K_eV": {"La": -5.42, "Sr": -4.27}, "in_equilibrium_with": ["elemental Cu", "solid LaSF from the Materials Project"]}, "unpaired_electrons": {"+1": 0, "0": 1}}, "structure": {"origin_choice": 2, "cell": {"a": 3.935, "c": 8.664}, "sites": [["Sr", "2c", 0.25, 0.25, 0.3308], ["Cu", "2a", 0.75, 0.25, 0], ["S", "2c", 0.25, 0.25, 0.8396], ["F", "2b", 0.75, 0.25, 0.5]], "relaxed_in": "r²SCAN", "starting_structure": "a calculated one from the Materials Project"}, "ground_state": {"method": "r²SCAN", "program": "our DFT code", "energy_above_hull_meV_per_atom": 0, "magnetic_order": "none"}, "notes_on_the_results": {"notes": ["Aligned by the mean electrostatic potential, HSE06's valence-band top lies 0.71 eV below r²SCAN's, and its conduction-band bottom 0.10 eV above r²SCAN's, whose gap is 2.06 eV with the supercell's settings. Unless it is said below, a deep level stays put while those edges move, so its depth changes by that edge's shift.", "It isn't known whether the defect can turn negative.", "At a charge of +1, it has 4 F at 2.44 Å and 4 S at 3.06 Å, where Sr had 4 F at 2.45 Å and 4 S at 3.15 Å. At a charge of 0 the defect has the localised electron. 87% of its orbital is on one La. The La's 4 bonds to F, of 2.44 Å, lengthen by 0.06 Å, and its 4 bonds to S, of 3.06 Å, lengthen by 0.08 Å.", "The following capture's numbers are only for information, and aren't settled, since the energy of one of its two charges isn't. At a charge of 0 the defect can capture a hole from the valence-band top, which frees 2.39 eV. The atoms then move, by 1.5 amu^½ Å in mass-weighted distance, and give 0.41 eV to phonons, so the emission peaks at 1.99 eV. Of that relaxation, 0.21 eV is the correction for the cell's size, mostly for the ions' polarisation beyond it. The motion and its forces are only those within the cell. By the forces that set off that motion, the phonons' mean energy is 35 meV, and so the Huang–Rhys factor is 12. That makes the band 0.28 eV wide at half its height in the cold, and 0.37 eV at 300 K. The two states' parabolas cross 2.4 eV up, which is the classical barrier to capture without light. Any error in HSE06's gap passes into these energies.", "Where La has a partly filled d or f shell, its levels are less sure, since r²SCAN misplaces such a shell. At a charge of −1 the extra electrons spread widely from each of the search's usual starting structures that settled in PBEsol, whose conduction band lies too low. So three distorted starting structures were relaxed again at a k-point where that band lies 0.39 eV higher. None gave a settled structure with those electrons localised in the gap. A DX centre isn't ruled out.", "At a charge of 0 the electron settles on La, whose empty 4f levels r²SCAN puts too low, so that charge's energy and levels aren't settled.", "These numbers aren't settled, and are only for information. With the Fermi level at the valence-band top, the formation energy came out at 1.90 eV at a charge of 0. A localised carrier's energy is from an orbital of the distorted cell without it, and moves with its band edge from r²SCAN to HSE06. Counted from the valence-band top, the runs put the level (+1/0) at 2.40 eV.", "F₂ is taken as no richer than at 1000 K and 1 bar, and all else is at 0 K. With the Fermi level less than 0.50 eV above the valence-band top its energy is below zero, so it would form until it had pushed the Fermi level back.", "Only the nearest neighbours are listed, so longer bonds may be left out. HSE06 often makes so wide a gap too narrow, by a few tenths of an eV or, in the widest, by over 2 eV, so levels may lie further from one edge or both than is given, and one just inside the true gap may be missed. The edges' error also passes into the formation energies of charged states, and of those with a shallow or localised carrier."]}, "run_times": {"this_property": ["Our DFT code, r²SCAN single point (8 atoms, 64 k-points): 7 s on 4 vCPUs (AMD EPYC).", "Our DFT code, HSE06 single point (8 atoms, 64 k-points): 14 s on 16 vCPUs (AMD EPYC).", "Our DFT code, r²SCAN single point with band energies (8 atoms, 128 k-points, bands at 4 k-points): 9 s on 4 vCPUs (AMD EPYC).", "Our DFT code, r²SCAN DFPT Γ-point phonons, permittivity and Born charges with their ground state (8 atoms, 100 k-points, further k-points of its own for the field's response): 30 s on 16 vCPUs (AMD EPYC).", "pydefect, finite-size charge corrections, 14 runs: 2 to 4 s each on 4 vCPUs, summing to 34 s.", "Its runs, timed or not, include those on the perfect crystal, and any on an element, but not those behind its hull of competing phases."]}}